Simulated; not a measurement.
{"formula": "ZrIr4Zn2Ga", "space_group": "P4/mmm", "property": "electric field gradients and quadrupole couplings", "method": {"name": "r²SCAN", "program": "dft", "known_error": "These runs use's own PAW data, which differ from the ground state's."}, "notes": ["The gradients are for atoms at rest. Vzz is the tensor's principal value of largest size. A coupling is the size of eQVzz/h, for the isotope's tabulated quadrupole moment Q (Stone, IAEA, INDC(NDS)-0833, 2021). A site's number counts its element's sites in the structure's order.", "Spin–orbit coupling is left out, which can move the gradients at and beside Ir. In our tests it moved some heavy elements' by next to nothing, and Bi's in Bi₂Se₃ by over half."], "caution": "Some of these results are doubtful; see the notes after them.", "structure": {"cell": {"a": 4.315, "c": 6.273}, "sites": [["Zr", "1a", 0, 0, 0], ["Ir", "4i", 0, 0.5, 0.2655], ["Zn", "1b", 0, 0, 0.5], ["Zn", "1c", 0.5, 0.5, 0], ["Ga", "1d", 0.5, 0.5, 0.5]], "relaxed_in": "r²SCAN", "starting_structure": "a calculated one from the Open Quantum Materials Database"}, "values": {"sites": {"Zr": {"Vzz_1e21_V_per_m2": -0.09, "asymmetry": 0.0, "isotope": "91Zr", "quadrupole_coupling_size_MHz": 0.401, "highest_NQR_line_MHz": 0.12}, "Ir": {"Vzz_1e21_V_per_m2": 4.16, "asymmetry": 0.46, "Vzz_axis": "along c", "isotope": "191Ir", "quadrupole_coupling_size_MHz": 82.1, "highest_NQR_line_MHz": 42.5}, "Zn1": {"Vzz_1e21_V_per_m2": -2.13, "asymmetry": 0.0, "isotope": "67Zn", "quadrupole_coupling_size_MHz": 6.27, "highest_NQR_line_MHz": 1.88}, "Zn2": {"Vzz_1e21_V_per_m2": 1.99, "asymmetry": 0.0, "isotope": "67Zn", "quadrupole_coupling_size_MHz": 5.87, "highest_NQR_line_MHz": 1.76}, "Ga": {"Vzz_1e21_V_per_m2": 0.14, "asymmetry": 0.0, "isotope": "69Ga", "quadrupole_coupling_size_MHz": 0.562, "highest_NQR_line_MHz": 0.281}}}, "ground_state": {"method": "r²SCAN", "program": "dft", "energy_above_hull_meV_per_atom": 10, "magnetic_order": "none"}, "notes_on_the_results": {"notes": ["At Ir, a coarser mesh of k-points changes the gradient by 15%.", "By Löwdin's projections in the DFT code, Ir's d orbitals hold 8.23 electrons, and dxy + dx²−y² − (dxz + dyz)/2 − dz² is −0.02, with z along the axis of Vzz. These counts move charge from anions to cations, so they compare only between sites with like neighbours, and to about 0.03 electron. A positive imbalance makes Vzz more positive, but uneven p orbitals, which aren't counted, often outweigh it.", "The gradient at Ir is less sure than the known error says.", "At Zr, Zn1, Zn2 and Ga, a coarser mesh of k-points may change the gradient by up to a quarter, or by 0.04 × 10²¹ V/m² where it is small."]}, "run_times": {"this_property": ["r²SCAN single point with electric field gradients (8 atoms, 3,388 k-points): 62 s on 4 vCPUs (Intel Xeon).", "r²SCAN single point with electric field gradients on a coarser k-mesh as a check (8 atoms, 1,620 k-points): 49 s on 4 vCPUs (Intel Xeon).", "r²SCAN single point (8 atoms, 720 k-points): 22 s on 4 vCPUs (AMD EPYC).", "Together these used 8.9 vCPU-minutes."]}}